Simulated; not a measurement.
{"step": "H2* + Cl* → HCl* + H*", "face": "Ni₂Al₃(10-11)", "about": "Part of a network of reactions for the thermal atomic layer deposition of Ni2Al3 on itself. The slab was cut from the crystal at rev-vdW-DF2's lattice (a = 4.023, c = 4.895 Å), and is 8.5 Å thick, with its lowest 56% of atoms held and Al outermost. In rev-vdW-DF2 it had the lowest surface energy of 27 endings of 9 low-index faces that aren't polar, each in its smallest cell, at chemical potentials midway between those of the film's equilibria with its two neighbouring solids. In rev-vdW-DF2's tests of this slab with Cl, CO and an adatom, a finer k-mesh than the energies' moved an energy of adsorption by up to 0.01 eV (0.9%), a wider cell (where the site was the same) by 0.01 eV (0.9%), and more held layers by 0.04 eV (2.9%), where the percentages are of those energies' mean size.", "method": "Plane-wave PAW DFT in our DFT code. rev-vdW-DF2 made the structures and vibrations, from starts that learned potentials proposed, and r²SCAN+rVV10, optB88-vdW and RPBE are single points on those structures. optB88-vdW is close kin to rev-vdW-DF2, so their agreement shows little, and RPBE has no dispersion, so it binds large fragments too weakly. A star marks what is adsorbed. Each fragment is alone in its cell on a clean face, where a film that grows is crowded and rough. Energies are electronic, with no zero-point energy unless they say so. The slab is Al60Ni30, with its lowest 50 atoms held, in a cell of 1.21 nm² by 30 Å, with a dipole correction. Its k-mesh is 2×2 shifted for structures and 3×3 for energies, which are extrapolated from a Gaussian smearing of 0.2 eV. Each energy had a search for lower electronic states. rev-vdW-DF2's also tested for a magnet, and the other methods have spin only where it found one. Wavenumbers are with the slab held still, so by the reduced mass the stretch of a bond to one of its atoms is too low, by up to about half where that atom is much the lighter. Reactants and products are each at their lowest found, and apart, from runs that aren't among those timed here. For a metal complex that any cycle doses, a whole silane, H2, O2, O3 and N2O, that is only among the forms in which it lands from the gas. Atoms count as bonded within 1.22 times the sum of their covalent radii plus 0.1 Å, and hollows of different stacking aren't told apart.", "search": "The learned potential PET-MAD began 18 scans and 40 guesses with the bonds half made, and refined the lowest, which it also tried at 24 other places. Another learned potential climbed from 32 copies of the lowest tops. DFT tried 4 of the lowest paths, and a lower one may exist. Moves between sites and conformers are taken to be faster than the step. One calculator jumped between all these structures, which is the likely cause of any warning on its trajectory's energy.", "known_errors": ["Against 15 barriers of small molecules on Ru, Rh, Ir and NiAl, derived from measurements (three are those of functionals that match molecular beams, one of them RPBE), the mean absolute error was 0.41 eV (46% of the mean size) in rev-vdW-DF2, 0.50 (55%) in r²SCAN+rVV10, 0.35 (39%) in optB88-vdW and 0.16 (18%) in RPBE. On average rev-vdW-DF2 put the 7 from the gas 0.56 eV (77%) too low, the 5 splittings on the surface 0.29 eV (31%) too low and the 3 recombinations 0.28 eV (22%) too high. In rev-vdW-DF2, 29 differences between them of over 0.2 eV (0.87 on average) were 58% off, and 86% had the right sign. So rev-vdW-DF2 missed our pass mark (0.2 eV and 25%, with differences under 50% off and 85% right in sign). RPBE met it. Trends between faces are barely tested. No measured case had a halogen, a precursor or a large ligand, or was on Mo or a silicide.", "A random 162 steps were searched again on PET-MAD alone, about three times as hard and from another seed. In rev-vdW-DF2 its top was over 0.1 eV lower (about 14% of a typical barrier) in 24, and that much higher in 11. Only 10 of the lower ones were converged saddles that lead to the products, and those were at most 0.5 eV lower.", "As a test of the program alone, VASP made r²SCAN+rVV10 single points on the same structures for 1099 steps of smaller fragments without spin. Its barriers differed from our DFT code's by a mean 0.004 eV (0.6% of their mean size), and by at most 0.03."], "outcome": "The top is a saddle that was converged on DFT's forces, with a negative curvature along its mode. DFT relaxations from its two sides gave the structures before and after it. Those could stop at 0.05 eV/Å, so either may be a shelf and no true minimum.", "top_above_the_reactants_eV": {"rev-vdW-DF2": 1.38, "r²SCAN+rVV10": 1.41, "optB88-vdW": 1.43, "RPBE": 1.42, "range": "0.05 eV, 4% of their mean size (0.05 eV without RPBE)"}, "reaction_energy_eV": {"rev-vdW-DF2": 1.42, "r²SCAN+rVV10": 1.46, "optB88-vdW": 1.46, "RPBE": 1.41, "range": "0.05 eV, 3% of their mean size (0.04 eV without RPBE)", "signs": "agree"}, "rates": {"about": "By transition-state theory, at kT/h over the highest in free energy of the top and the two sides, with no tunnelling, diffusion or count of equivalent paths. Where two fragments meet, a constant is per site, and is to be multiplied by both coverages. The adsorbate's atoms vibrate harmonically on a rigid slab, with imaginary modes and those under 50 cm⁻¹ raised to that, which understates the entropy of what is loosely bound.", "°C": [200, 300, 400], "forward": {"rev-vdW-DF2_zero_point_change_to_the_top_eV": 0.03, "rev-vdW-DF2_prefactor_over_the_top_at_300_°C_per_s": "1.1e+10", "log10_rate_constant_per_s": {"rev-vdW-DF2": [-4.8, -2.3, -0.6], "r²SCAN+rVV10": [-5.1, -2.6, -0.8], "optB88-vdW": [-5.2, -2.7, -1.0], "RPBE": [-5.1, -2.6, -0.9], "range": [0.4, 0.4, 0.4], "range_without_RPBE": [0.4, 0.4, 0.4]}}, "backward": {"rev-vdW-DF2_zero_point_change_to_the_top_eV": 0.0, "rev-vdW-DF2_prefactor_over_the_top_at_300_°C_per_s": "3.1e+11", "log10_rate_constant_per_s": {"rev-vdW-DF2": [11.9, 11.8, 11.7], "r²SCAN+rVV10": [12.0, 11.9, 11.8], "optB88-vdW": [11.8, 11.7, 11.6], "RPBE": [11.4, 11.4, 11.4], "range": [0.6, 0.5, 0.4], "range_without_RPBE": [0.2, 0.2, 0.2]}}}, "in_rev-vdW-DF2": {"apart": {"H2*": "no bond to the slab", "Cl*": "Cl to 2 Al", "HCl*": "no bond to the slab", "H*": "H to 1 Al"}, "along_the_path": {"before": {"eV_against_the_top_on_the_structures_mesh": -1.33, "parting_H1–H2_Å": 0.75, "forming_H2–Cl3_Å": 5.36, "bonded": "Cl to 1 Al"}, "top": {"eV_against_the_top_on_the_structures_mesh": 0.0, "parting_H1–H2_Å": 1.3, "forming_H2–Cl3_Å": 1.41, "bonded": "H to 1 Al"}, "after": {"eV_against_the_top_on_the_structures_mesh": -0.02, "parting_H1–H2_Å": 1.5, "forming_H2–Cl3_Å": 1.34, "bonded": "H to 1 Al"}}, "at_the_top": {"bonds_to_the_slab_Å": {"H1–Al(s)": [1.68]}, "own_bonds_Å": {"H2–Cl3": 1.41}, "bader_charge_e": -0.81, "bader_charges_e": {"H1": -0.65, "H2": 0.32, "Cl3": -0.48}, "work_function_eV": {"clean": 3.87, "with_it": 4.17}, "largest_move_of_a_slab_atom_Å": 0.17, "wavenumbers_cm-1": "59i 34 74 432 537 771 814 1214 1716", "structure_Å": "H1 0.00 0.00 1.82; H2 0.61 1.03 2.33; Cl3 1.28 2.15 2.86; Al(s) -0.08 -0.13 0.14"}}, "notes": ["In rev-vdW-DF2, r²SCAN+rVV10 the top lies below the reactants or the products, so the barrier is only the rise to the higher of those."], "run_times": ["a search for a fragment's poses with the learned potential PET-MAD (92 atoms): 219 s on 16 vCPUs (Intel Xeon).", "a search for a step's saddles with the learned potential PET-MAD (93 atoms): 1,118 s on 16 vCPUs (Intel Xeon).", "rev-vdW-DF2 search for a saddle and its ends in our DFT code, with the learned potential PET-MAD choosing the steps, 2 runs (93 atoms): 2,575 to 3,059 s each on 16 vCPUs (AMD EPYC, Intel Xeon).", "rev-vdW-DF2 relaxation of a slab in our DFT code (90 atoms): 31 s on 16 vCPUs (AMD EPYC).", "rev-vdW-DF2 single point on a slab in our DFT code, with a search for lower electronic states, 3 runs (90 to 93 atoms): 62 to 622 s each on 16 vCPUs (AMD EPYC, Intel Xeon).", "r²SCAN+rVV10 single point on a slab in our DFT code, with a search for lower electronic states, 2 runs (90 to 93 atoms): 238 to 452 s each on 16 vCPUs (AMD EPYC, Intel Xeon).", "optB88-vdW single point on a slab in our DFT code, with a search for lower electronic states, 2 runs (90 to 93 atoms): 52 to 67 s each on 16 vCPUs (AMD EPYC, Intel Xeon).", "RPBE single point on a slab in our DFT code, with a search for lower electronic states, 2 runs (90 to 93 atoms): 56 to 66 s each on 16 vCPUs (AMD EPYC).", "searches for saddles and their ends with a learned potential, and not DFT (93 atoms): 39 s on one shared H100.", "rev-vdW-DF2 force constants of an adsorbate by finite differences in our DFT code (93 atoms): 258 s on 16 vCPUs (AMD EPYC)."]}